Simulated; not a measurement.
{"title": "Ligand exchange on a hydrogen-ended face, on Si(111), with one H on each top Si atom: SiMe₃(NMe₂) binds at Si–H and loses NMe₂ as HNMe₂", "sort": "ligand exchange on a hydrogen-ended face", "process": "Steps of this sort occur in an inhibitor's adsorption for area-selective deposition. These molecules and this surface are one of many combinations that were calculated for comparison, and need not be a working process.", "equation": "Si–H* + SiMe₃(NMe₂) → Si–SiMe₃* + HNMe₂", "notation": "A star marks what is bound to the surface. Me is methyl and NMe₂ is dimethylamido.", "surface": "Si(111), with one H on each top Si atom", "molecules": ["SiMe₃(NMe₂), (dimethylamino)trimethylsilane (DMATMS)", "HNMe₂, dimethylamine"], "series": [{"series": "on several surfaces: SiMe₃(NMe₂) binds at X–H and loses NMe₂ as HNMe₂", "what_changes": "the surface", "here": "Si(111), with one H on each top Si atom"}, {"series": "on Si(111), with one H on each top Si atom: a precursor of Si binds at Si–H and loses NMe₂ as HNMe₂", "what_changes": "the rest of the precursor", "here": "SiMe₃(NMe₂)"}], "method": {"slab": "The slab was cut from the bulk crystal, with 3 bilayers and an H-capped back. The lowest bilayer and its H are held. The cell has r²SCAN+rVV10's own lattice constants. For this record DFT relaxed all but the 27 held atoms of the slab's 72 (Si₅₄H₁₈), in a periodic cell of 11.53 by 11.53 Å at 120° (1.15 nm²) that is 27.5 Å high.", "dft": "Plane-wave PAW DFT in our DFT code, with a cutoff of 510 eV (around which the plane waves fade out), a 2×2 mesh of k-points shifted from Γ by 0.5 and 0.5 of a step, Gaussian smearing of 0.01 eV and a dipole correction. Each gas is one molecule in a box, at the same cutoff. Structures were converged on r²SCAN+rVV10's own forces, to 0.03 eV/Å unless a doubt says otherwise, by our optimiser, in which a learned potential only chooses the next point. Each energy is then a single point with a search for lower electronic states, magnetic ones included. The values in HSE06-D3(BJ), rev-vdW-DF2, RPBE and ωB97M-V are such single points on r²SCAN+rVV10's structures, and not those methods' own minima or saddles. RPBE has no dispersion term, so can put a state that dispersion binds, as it does a large adsorbed molecule, far too high.", "search": "Paths were searched with the potential PET-MAD (PET-MAD-S 1.6, learned from r²SCAN without spin), with D3(BJ) added. From 1 choice of reacting atoms it relaxed 196 poses with the bonds half made, tried to climb from 8 of them to saddles, and drove the bonds from 20 other starts, and found 7 paths, repeats included. A second learned potential made 75 further searches for saddles and relaxed 200 poses of the adsorbed gas. One of the lowest paths was then tried in DFT. Each saddle has a negative curvature in DFT, and was followed down on both sides. A lower path, or another reaction altogether, may exist. Any barrier between the gas and the path's start wasn't searched for in DFT.", "clusters": "A value “on a cluster” is the slab's in ωB97M-V, plus the named method's less ωB97M-V's on C5H25NSi5, which is cut from each structure around the reacting atoms, with H on its 9 cut bonds. A gas is its own cluster. Those runs are our DFT code's, all-electron and scalar-relativistic, with the functionals in x2c-TZVPPall with added diffuse functions, and with no counterpoise correction. CCSD(T) is on restricted Hartree–Fock orbitals, with a frozen core and frozen natural orbitals, in x2c-TZVPPall, and MP2 adds the step to x2c-QZVPPall with diffuse functions, without extrapolating. Whatever the cluster leaves out, such as most of a molecule's binding by dispersion, stays the hybrid's. As a test of the cut, the change from r²SCAN+rVV10 to ωB97M-V in the barrier differs by 0.06 eV between cluster and slab, or 4% of that value.", "zero_point_terms": "They are harmonic, from the vibrations of 12 atoms at and around the reacting bonds, with all the others held. Each is for r²SCAN+rVV10's own states, and needn't suit a method whose value is between others. None is given for a value whose free molecule isn't wholly among those atoms. ", "warnings": "The optimiser's points go through the program's interface for dynamics, which can warn of a trajectory's energy whenever the search jumps to an unrelated structure. A real change of electronic state at a given structure shows against its single point, and is then listed as a doubt."}, "known_errors": ["This sort of step hasn't been checked against measurements. Where 17 of our saddles' energies from the gas were set against experiments, mostly for small molecules on silicon and metals, r²SCAN+rVV10 was off by 0.38 eV on average (70% of their mean size), and too low in 16. On the same structures the error was 0.30 eV (55%) in rev-vdW-DF2, 0.28 eV (51%) in RPBE.", "In 97 random steps of this kind, searched with one potential, a second search with twice the tries found a path more than 0.1 eV lower, or one with no barrier, in 16, where barriers averaged 0.9 eV. Three slower ones hadn't ended, and neither search can find a mechanism that wasn't among its routes.", "On our structures, mostly of non-metals, VASP's single points repeated 133 of r²SCAN+rVV10's barriers to 0.008 eV on average (1% of their mean size), and 159 reaction energies to 0.012 eV (1%). A finer k-mesh moved such values by under 0.01 eV on average (under 1%), and by 0.17 eV at most.", "Energies are electronic ones, extrapolated to no smearing, with no zero-point, thermal or entropy terms and no spin–orbit coupling. They hold for this slab and coverage, and the slab's size wasn't varied for this case."], "reacting_bonds": {"site_and_mechanism": "at a SiH bonded to three Si, with that group's own hydrogen", "bonds_to_form": ["H67–N87", "Si73–Si49"], "bonds_to_break": ["Si49–H67"], "bonds_free_to_break_or_stay": ["Si73–N87"]}, "outcome": "One saddle was found on the path.", "values": [{"quantity": "barrier", "definition": "The energy of the saddle less that of the path's start.", "eV": {"r²SCAN+rVV10": 1.46, "CCSD(T) on a cluster": 1.51, "HSE06-D3(BJ)": 1.37, "rev-vdW-DF2": 1.41, "RPBE": 1.97, "ωB97M-V": 1.54}, "agreement": "The slab's 4 methods with dispersion span 0.17 eV, or 12% of r²SCAN+rVV10's value.", "zero_point_term_to_add_eV": {"r²SCAN+rVV10": 0.1}}, {"quantity": "saddle's energy from the gas", "definition": "The energy of the saddle less that of the reactants apart. It's negative where the saddle lies below the gas's level.", "eV": {"r²SCAN+rVV10": 1.08, "CCSD(T) on a cluster": 1.06, "HSE06-D3(BJ)": 0.86, "rev-vdW-DF2": 1.0, "RPBE": 2.21, "ωB97M-V": 1.08}, "agreement": "The slab's 4 methods with dispersion agree on the sign, and span 0.22 eV, or 20% of r²SCAN+rVV10's value. RPBE, without dispersion, has the same sign as r²SCAN+rVV10."}, {"quantity": "reverse barrier", "definition": "The energy of the saddle less that of the path's end.", "eV": {"r²SCAN+rVV10": 1.23, "CCSD(T) on a cluster": 1.31, "HSE06-D3(BJ)": 1.33, "rev-vdW-DF2": 1.22, "RPBE": 1.56, "ωB97M-V": 1.29}, "agreement": "The slab's 4 methods with dispersion span 0.11 eV, or 9% of r²SCAN+rVV10's value.", "zero_point_term_to_add_eV": {"r²SCAN+rVV10": -0.01}}, {"quantity": "largest rise", "definition": "Each method's own largest rise from one state to a later one, between the reactants and the products, among the states that it calculated. In r²SCAN+rVV10 it's from the path's start to the saddle.", "eV": {"r²SCAN+rVV10": 1.46, "CCSD(T) on a cluster": 1.51, "HSE06-D3(BJ)": 1.37, "rev-vdW-DF2": 1.41, "RPBE": 2.21, "ωB97M-V": 1.54}, "agreement": "The slab's 4 methods with dispersion span 0.17 eV, or 12% of r²SCAN+rVV10's value.", "zero_point_term_to_add_eV": {"r²SCAN+rVV10": 0.1}}, {"quantity": "adsorption energy", "definition": "The energy of the path's start less that of the reactants apart. It's negative where the gas binds, before it reacts. Only places near the reacting sites were searched.", "eV": {"r²SCAN+rVV10": -0.38, "CCSD(T) on a cluster": -0.45, "HSE06-D3(BJ)": -0.51, "rev-vdW-DF2": -0.41, "RPBE": 0.24, "ωB97M-V": -0.46}, "agreement": "The slab's 4 methods with dispersion agree on the sign, and span 0.13 eV, or 34% of r²SCAN+rVV10's value. RPBE, without dispersion, has the opposite sign to r²SCAN+rVV10."}, {"quantity": "reaction energy", "definition": "The energy of the products apart less that of the reactants apart. It's negative where the step releases energy. The surface after was relaxed from this path's end, and may not be in its lowest form.", "eV": {"r²SCAN+rVV10": 0.18, "CCSD(T) on a cluster": 0.12, "HSE06-D3(BJ)": -0.1, "rev-vdW-DF2": 0.11, "RPBE": 0.46, "ωB97M-V": 0.16}, "agreement": "The slab's 4 methods with dispersion disagree on the sign, and span 0.28 eV, or 156% of r²SCAN+rVV10's value. RPBE, without dispersion, has the same sign as r²SCAN+rVV10."}, {"quantity": "reaction energy before anything leaves", "definition": "The energy of the path's end less that of the reactants apart.", "eV": {"r²SCAN+rVV10": -0.15, "CCSD(T) on a cluster": -0.26, "HSE06-D3(BJ)": -0.47, "rev-vdW-DF2": -0.22, "RPBE": 0.65, "ωB97M-V": -0.21}, "agreement": "The slab's 4 methods with dispersion agree on the sign, and span 0.32 eV, or 213% of r²SCAN+rVV10's value. RPBE, without dispersion, has the opposite sign to r²SCAN+rVV10."}, {"quantity": "desorption energy of what leaves", "definition": "The energy of the products apart less that of the path's end. It includes the surface's relaxation afterwards, and no barrier to it was searched for.", "eV": {"r²SCAN+rVV10": 0.33, "CCSD(T) on a cluster": 0.38, "HSE06-D3(BJ)": 0.37, "rev-vdW-DF2": 0.33, "RPBE": -0.19, "ωB97M-V": 0.37}, "agreement": "The slab's 4 methods with dispersion agree on the sign, and span 0.04 eV, or 12% of r²SCAN+rVV10's value. RPBE, without dispersion, has the opposite sign to r²SCAN+rVV10."}], "notes": ["A separate search over sites and conformers found no product of this equation alone that lies more than 0.05 eV below this path's.", "No rate is given, since the barrier or the vibrations that were calculated don't support one.", "HSE06-D3(BJ)'s values are less sure, since the program warned of the saddle (dispersion reference change)."], "states": {"about": "All of these are r²SCAN+rVV10's, unless a key names another method. An atom's number is its place in the cell, and a bonded neighbour is any atom within about 1.3 times the sum of the covalent radii, which at a saddle can be a mere contact. Energies count from the surface before the step, with any arriving gas far away. An imaginary wavenumber is from DFT's curvature along a direction that the optimiser's model gave, so its size is a lower limit. Stiff vibrations are the harmonic ones above 1300 cm⁻¹, of the atoms around the reacting bonds alone. Bader's charges are left out where their basins were doubtful, and on a slab with covalent bonds between like atoms, where their signs can mislead. Löwdin's are on another scale, and are too positive by the electrons that their orbitals miss, as their mean shows. A slab's gap and edges are those of the whole thin slab at its k-points, surface states and underside included, so they aren't the material's own. Those points omit Γ, so they can overstate even the slab's gap, and serve only to compare states. Where a molecule has no bound empty level, its LUMO is a state of its box. The dipole is the whole cell's, and is positive where its positive end is on top.", "in_order": [{"state": "the surface before the step", "is": "a minimum", "lengths_Å": {"Si49–H67": 1.5}, "stiff_vibrations_per_cm": [2141], "bonded_neighbours_Å": {"Si49": "H67 1.50, Si37 2.35, Si40 2.35, Si39 2.35", "H67": "Si49 1.50"}, "loewdin_charges_e": {"Si49": 0.15, "H67": -0.05, "mean of all atoms": 0.04}, "gap_eV": {"r²SCAN+rVV10": 1.42, "HSE06-D3(BJ)": 1.85}, "band_edges_from_the_vacuum_eV": {"r²SCAN+rVV10": {"highest_filled": -5.04, "lowest_empty": -3.62}, "HSE06-D3(BJ)": {"highest_filled": -5.27, "lowest_empty": -3.42}}, "dipole_e_Å": 0.0}, {"state": "the arriving gas", "is": "a molecule of SiC₅H₁₅N", "lengths_Å": {"Si73–N87": 1.73}, "bonded_neighbours_Å": {"Si73": "N87 1.73, C78 1.87, C74 1.87, C82 1.88", "N87": "C88 1.45, C86 1.45, Si73 1.73"}, "loewdin_charges_e": {"Si73": 1.33, "N87": -0.48, "mean of all atoms": 0.03}, "homo_lumo_gap_eV": {"r²SCAN+rVV10": 4.76, "HSE06-D3(BJ)": 5.12}}, {"state": "the path's start", "is": "a minimum", "energy_eV": -0.38, "lengths_Å": {"H67–N87": 2.37, "Si73–Si49": 4.81, "Si49–H67": 1.5, "Si73–N87": 1.74}, "stiff_vibrations_per_cm": [2107], "bonded_neighbours_Å": {"Si49": "H67 1.50, Si39 2.34, Si40 2.35, Si37 2.35", "H67": "Si49 1.50", "Si73": "N87 1.74, C74 1.87, C78 1.87, C82 1.88", "N87": "C88 1.45, C86 1.45, Si73 1.74"}, "loewdin_charges_e": {"Si49": 0.14, "H67": -0.04, "Si73": 1.32, "N87": -0.47, "mean of all atoms": 0.04}, "gap_eV": {"r²SCAN+rVV10": 1.42, "HSE06-D3(BJ)": 1.85}, "dipole_e_Å": 0.14}, {"state": "the saddle", "is": "a saddle", "energy_eV": 1.08, "lengths_Å": {"H67–N87": 1.02, "Si73–Si49": 2.67, "Si49–H67": 2.73, "Si73–N87": 2.19}, "angles_deg": {"Si49–H67–N87": 113, "Si73–N87–H67": 103, "H67–Si49–Si73": 58, "N87–Si73–Si49": 84}, "imaginary_wavenumber_per_cm": 57, "stiff_vibrations_per_cm": [1450, 3398], "bonded_neighbours_Å": {"Si49": "Si40 2.38, Si37 2.38, Si39 2.40, Si73 2.67", "H67": "N87 1.02", "Si73": "C74 1.88, C78 1.91, C82 1.91, N87 2.19, Si49 2.67", "N87": "H67 1.02, C86 1.47, C88 1.47, Si73 2.19"}, "loewdin_charges_e": {"Si49": -0.1, "H67": 0.3, "Si73": 1.03, "N87": -0.29, "mean of all atoms": 0.04}, "gap_eV": {"r²SCAN+rVV10": 1.41, "HSE06-D3(BJ)": 1.84}, "dipole_e_Å": 0.51}, {"state": "the path's end", "is": "a minimum", "energy_eV": -0.15, "lengths_Å": {"H67–N87": 1.01, "Si73–Si49": 2.39, "Si49–H67": 5.14, "Si73–N87": 4.82}, "stiff_vibrations_per_cm": [1469, 3482], "bonded_neighbours_Å": {"Si49": "Si40 2.36, Si37 2.36, Si39 2.36, Si73 2.39", "H67": "N87 1.01", "Si73": "C82 1.87, C74 1.87, C78 1.88, Si49 2.39", "N87": "H67 1.01, C88 1.45, C86 1.45"}, "loewdin_charges_e": {"Si49": -0.03, "H67": 0.28, "Si73": 0.97, "N87": -0.39, "mean of all atoms": 0.04}, "gap_eV": {"r²SCAN+rVV10": 1.42, "HSE06-D3(BJ)": 1.84}, "dipole_e_Å": 0.18}, {"state": "the surface after the step", "is": "a minimum", "lengths_Å": {"Si73–Si49": 2.39}, "bonded_neighbours_Å": {"Si49": "Si39 2.36, Si40 2.36, Si37 2.36, Si73 2.39", "Si73": "C74 1.87, C82 1.87, C78 1.87, Si49 2.39"}, "loewdin_charges_e": {"Si49": -0.03, "Si73": 0.97, "mean of all atoms": 0.04}, "gap_eV": {"r²SCAN+rVV10": 1.42, "HSE06-D3(BJ)": 1.85}, "band_edges_from_the_vacuum_eV": {"r²SCAN+rVV10": {"highest_filled": -4.7, "lowest_empty": -3.28}, "HSE06-D3(BJ)": {"highest_filled": -4.95, "lowest_empty": -3.1}}, "dipole_e_Å": 0.22}, {"state": "the leaving gas", "is": "a molecule of C₂H₇N", "lengths_Å": {"H67–N87": 1.01}, "stiff_vibrations_per_cm": [1477, 3516], "bonded_neighbours_Å": {"H67": "N87 1.01", "N87": "H67 1.01, C86 1.45, C88 1.45"}, "loewdin_charges_e": {"H67": 0.31, "N87": -0.41, "mean of all atoms": 0.04}, "homo_lumo_gap_eV": {"r²SCAN+rVV10": 5.15, "HSE06-D3(BJ)": 5.61}}]}, "structures": {"about": "Positions in Å of the reacting groups and the atoms that hold them, with the vacuum along +z. The slab is periodic in its plane, so two bonded atoms may be printed a cell apart. The minima and saddles are r²SCAN+rVV10's.", "the path's start": "Si37 5.77 5.54 13.78; Si39 7.69 2.22 13.77; Si40 9.61 5.55 13.77; Si49 7.70 4.43 14.54; H67 7.72 4.38 16.04; Si73 8.32 3.33 19.19; C74 7.48 1.76 18.64; H75 7.48 1.68 17.55; H76 8.02 0.90 19.04; H77 6.45 1.68 18.98; C78 10.12 3.29 18.67; H79 10.59 2.39 19.06; H80 10.69 4.14 19.03; H81 10.21 3.26 17.58; C82 8.23 3.46 21.05; H83 8.72 4.37 21.41; H84 8.71 2.61 21.54; H85 7.19 3.49 21.40; C86 6.12 4.77 18.30; N87 7.56 4.67 18.39; C88 8.19 5.97 18.31; H89 5.66 3.78 18.30; H90 5.83 5.27 17.36; H91 5.67 5.36 19.12; H92 9.28 5.88 18.32; H93 7.89 6.64 19.13; H94 7.91 6.47 17.37", "the saddle": "Si37 5.83 5.52 13.80; Si39 7.69 2.30 13.89; Si40 9.57 5.52 13.84; Si49 7.69 4.49 14.87; H67 6.16 6.03 16.54; Si73 7.79 4.24 17.54; C74 6.44 2.97 17.81; H75 5.58 3.07 17.14; H76 6.85 1.97 17.65; H77 6.07 3.02 18.84; C78 9.47 3.35 17.28; H79 9.51 2.49 17.95; H80 10.28 4.03 17.57; H81 9.68 3.01 16.27; C82 8.32 4.86 19.27; H83 9.12 5.59 19.23; H84 8.73 3.98 19.78; H85 7.52 5.26 19.90; C86 5.24 5.87 18.34; N87 6.46 5.97 17.51; C88 7.19 7.22 17.82; H89 4.67 4.99 18.05; H90 4.62 6.76 18.20; H91 5.52 5.79 19.39; H92 8.06 7.29 17.18; H93 7.50 7.20 18.86; H94 6.55 8.09 17.66", "the path's end": "Si37 5.80 5.54 13.81; Si39 7.68 2.25 13.81; Si40 9.60 5.53 13.80; Si49 7.70 4.44 14.68; H67 3.55 6.54 16.88; Si73 7.72 4.46 17.07; C74 6.65 3.08 17.75; H75 5.63 3.11 17.36; H76 7.07 2.10 17.53; H77 6.59 3.19 18.83; C78 9.46 4.22 17.73; H79 9.40 4.14 18.82; H80 10.10 5.07 17.49; H81 9.94 3.32 17.35; C82 7.07 6.09 17.75; H83 7.56 6.96 17.30; H84 7.28 6.10 18.82; H85 5.99 6.17 17.63; C86 2.12 5.92 18.17; N87 3.42 6.50 17.88; C88 3.56 7.84 18.43; H89 2.03 4.95 17.68; H90 1.28 6.55 17.85; H91 2.03 5.76 19.25; H92 4.52 8.27 18.13; H93 3.54 7.79 19.52; H94 2.76 8.53 18.12"}, "run_times": ["search for the step's paths with the learned potential PET-MAD and D3(BJ) (94 atoms): 1,625 s on 16 vCPUs (Intel Xeon).", "first guesses at the step's saddles with the learned potential PET-MAD and D3(BJ) (94 atoms): 175 s on 16 vCPUs (Intel Xeon).", "searches for saddles and their ends with a learned potential, and not DFT, 2 runs (94 atoms): 11 to 175 s each on one shared H100.", "relaxations with a learned potential, and not DFT, 2 runs (84 to 94 atoms): 17 to 22 s each on one shared H100.", "checks of the proposed structures with the learned potential PET-MAD and D3(BJ), 2 runs (94 atoms): 15 to 48 s each on 8 vCPUs (AMD EPYC).", "r²SCAN+rVV10 relaxation in our DFT code, with the learned potential PET-MAD choosing the steps, 9 runs (72 to 94 atoms): 25 to 87 s each on 16 vCPUs (AMD EPYC, Intel Xeon).", "r²SCAN+rVV10 single point in our DFT code, with a search for lower electronic states, 12 runs (72 to 94 atoms): 40 to 141 s each on 16 vCPUs (AMD EPYC, Intel Xeon).", "r²SCAN+rVV10 relaxation of a molecule in our DFT code, with the learned potential PET-MAD choosing the steps, 3 runs (10 to 22 atoms): 27 to 36 s each on 8 vCPUs (AMD EPYC).", "r²SCAN+rVV10 single point of a molecule in our DFT code, with a search for lower electronic states, 3 runs (10 to 22 atoms): 24 to 35 s each on 8 vCPUs (AMD EPYC).", "r²SCAN+rVV10 search for saddles and their ends in our DFT code, with the learned potential PET-MAD choosing the steps (94 atoms): 335 s on 16 vCPUs (AMD EPYC).", "search for the lowest product with the learned potential PET-MAD and D3(BJ) (94 atoms): 284 s on 16 vCPUs (AMD EPYC).", "rev-vdW-DF2 single point of a molecule in our DFT code, with a search for lower electronic states, 2 runs (10 to 22 atoms): 20 to 24 s each on 8 vCPUs (AMD EPYC).", "RPBE single point of a molecule in our DFT code, with a search for lower electronic states, 2 runs (10 to 22 atoms): 12 to 21 s each on 8 vCPUs (AMD EPYC).", "HSE06-D3(BJ) single point of a molecule in our DFT code, with a search for lower electronic states (22 atoms): 12 s on one H200.", "ωB97M-V single point of a molecule in our DFT code, with a search for lower electronic states (22 atoms): 13 s on one H200.", "HSE06-D3(BJ) single point of a molecule in our DFT code, with a search for lower electronic states (10 atoms): 24 s on 8 vCPUs (AMD EPYC).", "ωB97M-V single point of a molecule in our DFT code, with a search for lower electronic states (10 atoms): 56 s on 8 vCPUs (AMD EPYC).", "rev-vdW-DF2 single point in our DFT code, with a search for lower electronic states (72 atoms): 33 s on 16 vCPUs (AMD EPYC).", "RPBE single point in our DFT code, with a search for lower electronic states (72 atoms): 35 s on 16 vCPUs (AMD EPYC).", "HSE06-D3(BJ) single point in our DFT code, with a search for lower electronic states (72 atoms): 13 s on one H200.", "ωB97M-V single point in our DFT code, with a search for lower electronic states (72 atoms): 33 s on one H200.", "rev-vdW-DF2 single points on 4 structures in our DFT code, with a search for lower electronic states (94 atoms): 211 s on 16 vCPUs (AMD EPYC).", "RPBE single points on 4 structures in our DFT code, with a search for lower electronic states (94 atoms): 163 s on 16 vCPUs (AMD EPYC).", "HSE06-D3(BJ) single points on 4 structures in our DFT code, with a search for lower electronic states (94 atoms): 64 s on one H200.", "ωB97M-V single points on 4 structures in our DFT code, with a search for lower electronic states (94 atoms): 165 s on one H200.", "r²SCAN+rVV10 force constants by finite differences in our DFT code, 5 runs (72 to 94 atoms): 261 to 896 s each on 16 vCPUs (AMD EPYC, Intel Xeon).", "r²SCAN+rVV10 force constants by finite differences in our DFT code, 2 runs (10 to 22 atoms): 82 to 260 s each on 8 vCPUs (AMD EPYC).", "single points of a molecule or a capped cluster in HSE06-D3(BJ), ωB97M-V, r²SCAN+rVV10, in a triple-zeta basis, in our DFT code, 7 runs (10 to 36 atoms): 6 to 70 s each on 8 vCPUs (AMD EPYC).", "CCSD(T) of a molecule or a capped cluster in a triple-zeta basis, with MP2 in a quadruple-zeta one, in our DFT code, 2 runs (10 to 14 atoms): 18 to 64 s each on 8 vCPUs (AMD EPYC).", "CCSD(T) of a molecule or a capped cluster in a triple-zeta basis, with MP2 in a quadruple-zeta one, in our DFT code, 2 runs (22 to 26 atoms): 127 to 282 s each on 16 vCPUs (AMD EPYC).", "CCSD(T) of a molecule or a capped cluster in a triple-zeta basis, with MP2 in a quadruple-zeta one, in our DFT code, 3 runs (36 atoms): 252 to 410 s each on 32 vCPUs (AMD EPYC)."]}